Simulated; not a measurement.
{"formula": "Y4AsTe2Se", "space_group": "P2/m", "property": "surface energy and work function", "of": {"face": "(0 0 1)", "termination": "half a plane of Te, with 2 Y at 1.99 Å beneath it as cut"}, "method": {"name": "r²SCAN+rVV10 on a slab", "program": "dft", "known_error": "In our r²SCAN tests, work functions were 0.2 eV too low on average and up to 0.7 (37 faces of 16 crystals), and five elements' mean surface energies within 21% of measurement; compounds' are untested."}, "notes": ["The surface stress is rough: in our test on one face of a metal, it went from 0.8 to 1.9 N/m with the mesh and the thickness.", "The cut leaves half of one plane on each side, and a face that ends in a whole plane can have very different values.", "The cut breaks 19.9 Y–Te (3.10 to 3.16 Å) bonds per nm², for the two new faces together.", "The slab is bare and stoichiometric. A learned potential (PET-OMat) chose its cut and starting positions, from which r²SCAN+rVV10 relaxed it. A reconstruction may have been missed, and no other thickness was tried.", "The values leave out spin–orbit coupling."], "values": {"surface_energy_J_per_m2": 1.09, "work_function_eV": 4.54, "tensile_surface_stress_averaged_over_directions_N_per_m": 1.3, "outer_atoms_move_out_from_slab_middle_A": {"Te": -0.01}}, "structure": {"cell": {"a": 7.226, "b": 4.181, "c": 7.419, "beta": 109.01}, "sites": [["Y", "2m", 0.255, 0, 0.7829], ["Y", "2n", 0.2332, 0.5, 0.216], ["As", "1a", 0, 0, 0], ["Te", "1f", 0, 0.5, 0.5], ["Te", "1g", 0.5, 0, 0.5], ["Se", "1e", 0.5, 0.5, 0]], "relaxed_in": "r²SCAN+rVV10", "starting_structure": "a calculated one from the Alexandria database", "slab": {"atoms": 32, "thickness_A": 14.0, "surface_cell": {"a": 7.23, "b": 8.36, "gamma": 90.0}}}, "ground_state": {"method": "r²SCAN+rVV10", "program": "dft", "energy_above_hull_meV_per_atom": 18, "magnetic_order": "none"}, "run_times": {"this_property": ["The learned potential PET-OMat, first guess at the structure, which DFT may not use (8 atoms): 13 s on 4 vCPUs (AMD EPYC).", "The learned potential PET-OMat, screening and relaxations of candidate slabs, 3 runs (at most 112 atoms): from 26 s (1 face) to 1.8 min (13 faces) on 16 vCPUs (Intel Xeon), summing to 2.8 min.", "r²SCAN+rVV10 relaxation in a fixed cell, 3 runs (cell with vacuum): from 43 s (24 atoms, 45 k-points, 4 steps) to 79 s (32 atoms, 25 k-points, 4 steps) on 16 vCPUs, summing to 2.9 min.", "r²SCAN+rVV10 single point, 6 runs: from 26 s (8 atoms, 1,001 k-points) to 52 s (32 atoms, 56 k-points, cell with vacuum) on 16 vCPUs, summing to 4.2 min.", "Together these used 2.6 vCPU-hours.", "These runs were for 3 cuts of its faces together."]}}